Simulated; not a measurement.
{"formula": "Mg2RuAl", "space_group": "P4mm", "property": "Mössbauer parameters", "of": {"nucleus": "99Ru"}, "method": {"name": "r²SCAN", "program": "dft", "known_error": "In our tests its isomer shifts missed 11 measured ones by 0.06 mm/s on average, of a range of 1.9."}, "notes": ["The parameters are for atoms at rest. Velocities are for the γ ray of 89.4 keV. The coupling is eQVzz, for the excited level's tabulated quadrupole moment Q of +231 mb (Stone, IAEA, INDC(NDS)-0833, 2021).", "The isomer shift is against Ru metal, from the density at the nucleus by a straight line that is fitted to the measured shifts of 11 sites. Four of those are complex ions, which we calculated in salts of our own choice. We haven't compared this nucleus's calculated couplings with measured ones."], "values": {"sites": {"Ru": {"isomer_shift_mm_per_s": -0.45, "quadrupole_coupling_mm_per_s": 0.48, "Vzz_1e21_V_per_m2": 6.2, "asymmetry": 0, "Vzz_axis": "along c"}}}, "structure": {"cell": {"a": 3.186, "c": 6.73}, "sites": [["Mg", "1a", 0, 0, 0], ["Mg", "1b", 0.5, 0.5, 0.3192], ["Ru", "1a", 0, 0, 0.561], ["Al", "1b", 0.5, 0.5, 0.7212]], "relaxed_in": "r²SCAN", "starting_structure": "a calculated one from the Alexandria database"}, "ground_state": {"method": "r²SCAN", "program": "dft", "energy_above_hull_meV_per_atom": 87, "magnetic_order": "none"}, "notes_on_the_results": {"notes": ["By Löwdin's projections, Ru's d orbitals hold 7.93 electrons, and dxy + dx²−y² − (dxz + dyz)/2 − dz² is −0.23, with z along the axis of Vzz. These counts move charge from anions to cations, so they compare only between sites with like neighbours, and to about 0.03 electron. A positive imbalance makes Vzz more positive, but uneven p orbitals, which aren't counted, often outweigh it."]}, "run_times": {"this_property": ["r²SCAN single point with electric field gradients (4 atoms, 14,872 k-points): 15 s on 16 vCPUs (AMD EPYC).", "r²SCAN single point with electric field gradients (4 atoms, 5,776 k-points): 19 s on 4 vCPUs (AMD EPYC).", "r²SCAN single point (4 atoms, 3,072 k-points): 20 s on 4 vCPUs (AMD EPYC).", "Together these used 6.6 vCPU-minutes."]}}